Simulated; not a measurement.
{"material": "amorphous Zn₄₅In₃₉W₁₆ oxide", "family": "amorphous oxide semiconductors", "design": {"base": "Zn", "second": "In", "second_percent": 39, "third": "W", "third_percent": 16, "fourth": null, "fourth_percent": 0}, "nominal_atomic_percent": {"In": 15.51, "O": 60.24, "W": 6.36, "Zn": 17.89}, "method": "One cell of this glass, which learned potentials quenched from the melt and DFT then relaxed. One cell's values scatter about the glass's. Springs kept the hot anions from pairing. So fast a quench leaves more disorder than a real glass has, and the composition may really crystallise or unmix. VASP then calculated the cells in r²SCAN+rVV10 at one k-point, without spin. A cell counts as relaxed if no force is over 0.15 eV/Å. A learned potential proposes how the ions follow a strain or a field, and directions in which it slides are pinned. That can leave one cell's modulus a fifth too high. The moduli are Voigt's averages, an upper bound. Neighbours are counted within 1.32 times the cation's usual distance to its three nearest anions, and their means are over the cations. The mean bond length averages each kind of bond's median. The formation energy is from the elements' crystals and molecules, whose runs had their own cutoff and k-meshes, with no correction. The electrons' responses are plain r²SCAN's. ε∞ is from our DFT code, by perturbation theory on a 3×3×3 mesh, with the cells as VASP had relaxed them. The ions' part of κ is VASP's, with Born charges from a finite field at one k-point. The spectrum is VASP's, of independent electrons on a 3×3×3 mesh, with the empty bands raised by HSE06's shift. Tauc's line is fitted where α is 30,000 to 200,000 per cm, and no gap is given where it ends well below the cells' lowest transitions. The index is at 633 nm, from our DFT code's ε∞, with that spectrum's dispersion.", "check_against_measurements": {"summary": "Against measurements on dense films and bulk glasses of oxides and oxynitrides, this method's mean error, and its root-mean-square error in a change, were: density 1% low and 5% (45 cases); Young's modulus 18% low and 21% (29 cases); index 1% high and 3% (34 cases); dielectric constant κ 3% low and 37% (76 cases); Tauc gap 13% low and 23% (31 cases, and 1 with no value). Over amorphous materials of all sorts, they were 1% high and 2% for 50 bond lengths, and 1% high and 13% for 53 coordination numbers. No formation energy or thermal conductivity was compared. Those cases had ε∞ from VASP's finite field at one k-point, so the index and κ with our DFT code's ε∞ haven't been compared with measurements.", "properties": {"density": {"bar": "met", "least_change_taken_as_resolved": "12%"}, "Young's modulus": {"bar": "missed, with an error in a change of 21% (23% among films), against a bar of 11% and 64% for predicting no change", "least_change_taken_as_resolved": "26%"}, "refractive index": {"bar": "missed, with an error in a change of 4.1% among films, against a bar of 3.5% and 19% for predicting no change", "least_change_taken_as_resolved": "7%"}, "dielectric constant κ": {"bar": "missed, with an error in a change of 37% (45% among films), against a bar of 15% and 90% for predicting no change", "least_change_taken_as_resolved": "57%"}, "mean bond length": {"bar": "missed, with an error in a change of 2.7% among films, against a bar of 2% and 22% for predicting no change", "least_change_taken_as_resolved": "4%"}, "mean coordination number": {"bar": "missed, with an error in a change of 13% (15% among films), against a bar of 10% and 69% for predicting no change", "least_change_taken_as_resolved": "17%"}}}, "atoms_in_the_cell": {"In": 14, "O": 60, "W": 7, "Zn": 18}, "density_g_per_cm3": 6.532, "youngs_modulus_gpa": 84.769, "mean_coordination": 5.077, "mean_bond_length_angstrom": 2.045, "formation_energy_ev_per_atom": -1.84, "static_dielectric_constant": 15.82, "refractive_index": 2.113, "tauc_gap_ev": 3.184, "bulk_modulus_gpa": 87.471, "shear_modulus_gpa": 31.666, "electronic_dielectric_constant": 4.248, "hse06_gap_between_levels_at_gamma_ev": 3.058, "failures": [], "structure_from_the_learned_potential": {"cubic_cell_side_angstrom": 10.9, "positions_angstrom": {"In": [[6.294, 10.479, 8.056], [3.619, 8.361, 5.406], [0.145, 10.011, 10.263], [4.365, 5.374, 6.178], [5.07, 8.295, 2.102], [4.906, 2.487, 7.477], [2.248, 3.057, 5.557], [2.013, 4.456, 8.87], [9.866, 5.221, 9.716], [1.025, 7.751, 7.304], [9.916, 5.282, 6.54], [7.325, 5.467, 0.996], [3.958, 10.297, 10.285], [2.592, 0.164, 7.507]], "O": [[3.309, 3.157, 10.202], [6.353, 6.382, 10.09], [0.093, 1.061, 0.841], [1.06, 6.212, 2.774], [1.052, 1.662, 7.031], [6.616, 3.565, 8.191], [5.429, 6.549, 7.695], [1.987, 0.004, 9.603], [9.558, 3.634, 8.124], [9.957, 8.137, 3.088], [3.265, 3.877, 7.31], [9.061, 6.472, 0.312], [0.528, 3.459, 2.047], [8.066, 7.378, 5.238], [4.448, 0.598, 8.595], [5.021, 1.305, 0.564], [8.702, 3.715, 10.821], [10.266, 1.694, 3.564], [3.194, 4.717, 1.42], [3.377, 8.163, 3.37], [3.578, 1.402, 6.118], [8.207, 9.923, 4.243], [8.706, 6.188, 8.166], [7.471, 8.898, 7.669], [5.566, 3.638, 5.654], [0.552, 4.275, 5.486], [2.133, 9.367, 6.541], [5.193, 9.46, 6.162], [3.4, 5.881, 9.35], [0.705, 2.91, 9.367], [0.773, 8.636, 0.762], [5.282, 0.727, 3.595], [10.297, 9.774, 5.652], [4.237, 7.48, 0.357], [6.667, 9.673, 1.777], [9.266, 1.617, 6.609], [10.05, 0.747, 9.148], [1.169, 10.494, 2.966], [5.865, 6.37, 2.314], [7.691, 1.902, 4.229], [7.946, 4.726, 2.831], [5.46, 6.696, 4.979], [2.545, 1.704, 1.428], [8.888, 9.549, 10.773], [10.72, 8.622, 8.736], [6.042, 9.654, 10.185], [6.425, 1.159, 6.704], [2.601, 6.722, 6.236], [4.035, 8.638, 8.853], [3.145, 4.775, 4.42], [5.913, 3.832, 0.093], [3.669, 9.862, 1.369], [10.68, 7.137, 5.644], [8.373, 4.431, 5.467], [0.855, 5.36, 10.885], [8.004, 0.966, 1.36], [7.333, 0.867, 9.738], [2.118, 1.924, 3.851], [0.498, 5.752, 8.192], [4.883, 3.335, 2.516]], "W": [[9.397, 8.536, 4.714], [1.426, 4.923, 1.613], [4.474, 2.997, 0.74], [7.427, 10.491, 0.232], [4.662, 7.079, 9.568], [10.421, 2.012, 7.968], [0.925, 1.302, 2.67]], "Zn": [[8.926, 8.126, 8.488], [2.046, 8.872, 2.135], [7.498, 2.866, 6.312], [9.234, 0.602, 4.978], [3.901, 0.593, 2.359], [9.466, 2.186, 0.715], [7.161, 0.276, 3.145], [1.715, 1.756, 10.532], [4.468, 5.322, 3.145], [10.149, 7.64, 1.241], [5.121, 0.326, 5.431], [8.905, 3.385, 3.795], [5.867, 2.646, 4.034], [6.931, 5.466, 8.348], [6.432, 7.859, 6.369], [7.337, 2.808, 9.77], [1.454, 5.877, 4.782], [7.178, 5.774, 4.301]]}}, "structure_relaxed_by_dft": {"cubic_cell_side_angstrom": 10.855, "positions_angstrom": {"In": [[6.284, 10.442, 8.023], [3.637, 8.318, 5.406], [0.16, 9.976, 10.236], [4.35, 5.368, 6.139], [5.051, 8.235, 2.136], [4.866, 2.493, 7.458], [2.219, 3.052, 5.514], [1.999, 4.445, 8.824], [9.826, 5.153, 9.655], [1.04, 7.722, 7.298], [9.852, 5.285, 6.496], [7.311, 5.42, 0.98], [3.946, 10.293, 10.274], [2.595, 0.155, 7.48]], "O": [[3.31, 3.118, 10.089], [6.323, 6.375, 10.073], [0.101, 1.023, 0.824], [1.071, 6.236, 2.748], [1.07, 1.695, 7.047], [6.558, 3.561, 8.167], [5.386, 6.546, 7.679], [1.984, 0.019, 9.567], [9.461, 3.616, 8.064], [9.889, 8.133, 3.04], [3.235, 3.881, 7.256], [9.011, 6.447, 0.251], [0.522, 3.459, 2.03], [8.064, 7.311, 5.233], [4.447, 0.613, 8.574], [5.001, 1.272, 0.557], [8.648, 3.686, 10.782], [10.231, 1.703, 3.536], [3.182, 4.67, 1.372], [3.353, 8.102, 3.379], [3.56, 1.404, 6.093], [8.109, 9.85, 4.294], [8.66, 6.164, 8.134], [7.491, 8.878, 7.659], [5.525, 3.643, 5.622], [0.506, 4.255, 5.403], [2.134, 9.328, 6.498], [5.185, 9.439, 6.188], [3.359, 5.878, 9.319], [0.624, 2.964, 9.371], [0.792, 8.576, 0.744], [5.264, 0.708, 3.58], [10.307, 9.767, 5.562], [4.206, 7.431, 0.399], [6.663, 9.575, 1.793], [9.233, 1.587, 6.572], [9.994, 0.739, 9.125], [1.153, 10.439, 2.945], [5.867, 6.306, 2.329], [7.672, 1.906, 4.197], [8.024, 4.748, 2.798], [5.437, 6.732, 4.968], [2.537, 1.724, 1.395], [8.857, 9.431, 10.704], [10.694, 8.604, 8.705], [6.006, 9.57, 10.159], [6.407, 1.178, 6.685], [2.592, 6.686, 6.222], [3.973, 8.627, 8.842], [3.114, 4.758, 4.379], [5.883, 3.818, 0.086], [3.662, 9.817, 1.39], [10.653, 7.133, 5.607], [8.312, 4.418, 5.443], [0.839, 5.379, 10.829], [7.995, 0.912, 1.361], [7.298, 0.83, 9.711], [2.145, 1.904, 3.816], [0.487, 5.729, 8.132], [4.861, 3.295, 2.495]], "W": [[9.373, 8.497, 4.69], [1.417, 4.93, 1.595], [4.44, 2.969, 0.718], [7.4, 10.393, 0.243], [4.628, 7.07, 9.546], [10.358, 2.006, 7.94], [0.929, 1.296, 2.637]], "Zn": [[8.878, 8.073, 8.588], [2.039, 8.811, 2.135], [7.47, 2.86, 6.295], [9.215, 0.586, 4.937], [3.852, 0.598, 2.384], [9.418, 2.152, 0.7], [7.142, 0.259, 3.151], [1.693, 1.775, 10.455], [4.438, 5.266, 3.099], [10.09, 7.615, 1.194], [5.112, 0.333, 5.415], [8.921, 3.382, 3.791], [5.846, 2.631, 4.019], [6.889, 5.453, 8.329], [6.455, 7.835, 6.369], [7.287, 2.767, 9.725], [1.432, 5.888, 4.75], [7.156, 5.766, 4.248]]}}, "run_times": ["r²SCAN response to a field in our DFT code, 4 runs (99 to 104 atoms): 32 to 35 s each on one H100."]}